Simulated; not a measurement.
{"formula": "La5Au2Bi", "space_group": "I4/mcm", "property": "magnetic ground state among collinear orders", "method": {"name": "r²SCAN", "program": "dft", "known_error": "On metals with no moment on V to Ni or in an f shell in our tests, it told rightly whether a magnet has a net moment or is an antiferromagnet in 4 of 7, gave moments to 7 of 18 that have no magnetic order, and made weak magnets' moments several times too large. Its competing phases and elements may have used any of our builds. Put on one zero, their energies agreed within 0.13 meV per atom in nine of ten, but about one magnetic run in fifty ended in another state."}, "notes": ["The moments are spins alone, and a site's is that within a sphere whose radius is about 0.4 of its atom's shortest bond.", "A label such as La2 counts that element's sites, in the structure's order.", "The values with spin–orbit coupling rest on a further run, with no atom moved and the spins started along c. All the others leave it out.", "The polarisation is averaged over about 0.1 eV."], "caution": "Some of these results are doubtful; see the notes after them.", "structure": {"cell": {"a": 8.535, "c": 13.881}, "sites": [["La", "4c", 0, 0, 0], ["La", "16l", 0.1553, 0.6553, 0.1419], ["Au", "8h", 0.362, 0.862, 0], ["Bi", "4a", 0, 0, 0.25]], "relaxed_in": "r²SCAN", "starting_structure": "a calculated one, made by putting other elements into a structure from the Materials Project or the Crystallography Open Database and relaxing it with the learned potential PET-OMat"}, "values": {"magnetic_order": "ferromagnetic", "kind_of_order_is_decided_in_this_method": true, "net_moment_μB_per_formula_unit": 1.12, "magnetisation_T": 0.052, "site_moments_μB": {"La2": 0.11}, "spin_polarisation_at_fermi_level_percent": 13, "with_spin_orbit": {"net_spin_moment_μB_per_formula_unit": 1.1}, "without_it_on_the_same_k_points": {"net_spin_moment_μB_per_formula_unit": 1.1}, "list_of_orders": [{"order": "parallel spins", "energy_meV_per_magnetic_atom": 0}, {"order": "no moments", "energy_meV_per_magnetic_atom": 7.8}]}, "ground_state": {"method": "r²SCAN", "program": "dft", "energy_above_hull_meV_per_atom": 30}, "notes_on_the_results": {"notes": ["By their coarse meshes of k-points, the list's energies can be several meV off.", "DFT often gives a metal weak moments that the real one lacks, so this one's may not be real.", "This is the lowest state found from seven collinear starts. The list's distances and energies, per magnetic atom, are from rougher runs with fewer k-points, on the structure relaxed from parallel spins. With the two compared states relaxed and with the full k-points, the best other state lies 5.8 meV per magnetic atom higher. The atoms that count as magnetic here are 4/5 of the La."]}}